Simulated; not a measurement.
{"formula": "MgCo6Ge6", "space_group": "P6/mmm", "property": "optical response and colour of a metal", "method": {"name": "r²SCAN", "program": "dft", "known_error": "In our tests on 21 metals, its reflectance near 633 nm missed the measured one by 4 percentage points in the median, but by 19 to 28 in copper, TiN and AuAl₂, and in an earlier test by 38 in VN."}, "notes": ["The spectrum is that of independent particles, without local fields or spin–orbit coupling. The free electrons' damping isn't calculated, but taken as 0.1 eV. The transitions between bands are smeared by 0.1 eV, and their lifetimes, which would smooth peaks and dips, are left out.", "A reflectance is a flat surface's at normal incidence, and the colour is that of its mirror reflection in daylight. They and ε are means over polarisations. The film is free-standing and has that mean ε, and the sunlight is AM1.5G. The sphere is far smaller than the wavelength, and a value for a range is a mean over photon energy. The dip is the lowest clear local minimum from 390 to 750 nm, and its place is only rough.", "The lowest plasmon is taken as the first energy at which ε₁ rises through zero with an ε₂ under 2, or under 5 if that zero is sharp. The strongest peak of energy loss can lie far higher. Over 8 eV ε₁ often grazes zero, so the plasmon can be many eV wide, and another zero could have counted. Its energy hasn't been tested against measurement.", "The remaining notes are on the crystal's structure and ground state.", "r²SCAN puts the magnetic metals Cr, Fe and Co too low in energy beside many of their compounds, so one that has been made can seem unstable, most of all where that element is among its competing phases."], "structure": {"cell": {"a": 5.017, "c": 7.622}, "sites": [["Mg", "1a", 0, 0, 0], ["Co", "6i", 0.5, 0, 0.2502], ["Ge", "2c", "1/3", "2/3", 0], ["Ge", "2d", "1/3", "2/3", 0.5], ["Ge", "2e", 0, 0, 0.3373]], "relaxed_in": "r²SCAN", "starting_structure": "a measured one from the Crystallography Open Database"}, "values": {"unscreened_plasma_energy_of_free_electrons_eV": 3.88, "least_unscreened_plasma_energy_over_polarisations_eV": 1.91, "polarisation_of_plasmon_and_onset": "along c", "lowest_plasmon_eV": 18.88, "interband_onset_eV": null, "reflectance_percent": {"450 nm": 40, "550 nm": 46, "633 nm": 45, "650 nm": 47}, "permittivity_at_633_nm": {"ε1": 3.7, "ε2": 14}, "dip_in_reflectance": {"wavelength_nm": 440, "reflectance_percent": 40}, "interband_ε2": {"0.5 eV": 28, "0.75 eV": 18, "1 eV": 18, "1.25 eV": 23, "1.5 eV": 20, "2 eV": 14, "3 eV": 12, "5 eV": 17}, "colour_CIELAB": {"L*": 73, "a*": -3, "b*": 5, "C*": 6}, "sunlight_absorbed_by_an_opaque_piece_percent": 47, "daylight_through_a_10_nm_film_percent": 31, "width_of_hyperbolic_range_eV": 0.64, "absorption_of_a_small_sphere_in_water_um2_per_um3": {"400 to 700 nm": 14, "700 to 1350 nm": 4.6}, "mean_interband_ε2_from_800_to_2500_nm": 21}, "ground_state": {"method": "r²SCAN", "program": "dft", "energy_above_hull_meV_per_atom": 50, "magnetic_order": "none"}, "notes_on_the_results": {"notes": ["The DFT code found the electrons' ground state again for the spectrum, with its own PAW datasets, at the structure that an earlier build had relaxed. The spectrum's ε₁ includes, at each photon energy, the part from the empty bands above those that are summed, and from the atoms' cores where their datasets allow that.", "The free electrons' plasma energy is 3.88 eV (1.9 across c and 6.1 along c). The plasmon is given for light polarised along c, where the crystal conducts best. That polarisation's ε₁ first rises through zero at 2.58 eV, but with an ε₂ of 8.7 that is too damped to count as a plasmon. The lowest zero that is sharp, or has little loss, is the plasmon at 18.88 eV.", "Up to 8 eV, the mean ε₂ of the transitions between bands has local peaks of 23 at 1.3 eV and 18 at 4.8 eV. For light polarised along c, the ε₂ of the transitions between bands is already over 1 at 0.3 eV, the lowest energy that is looked at, so no onset is given. A clear window, in which it stays under 1 just above the plasmon, is looked for only where the plasmon lies under 5 eV.", "At 633 nm, by axis, ε is 6.0 + 14i across c and −0.79 + 14i along c. Depending on the polarisation, it reflects 43% across c and 49% along c, a contrast of 6 points.", "The absorption of a small sphere of it in water has no strong, clear peak between 0.5 and 5 eV, but rises to 33 μm² per μm³ by 5 eV. The sphere's plasmon needs ε₁ near −3.5 and a small ε₂.", "From 0.51 eV to 1.15 eV the crystal is hyperbolic: ε₁ is negative for one polarisation and positive for another, and in both larger in size than ε₂. The loss matters least at 0.76 eV, where ε is 24 + 16i across c and −95 + 32i along c. Its lower end is set by the positive ε₁, and just beyond it ε is 14 + 15i across c. Its upper end is set by the positive ε₁, and just beyond it ε is 24 + 25i across c."]}, "run_times": {"this_property": ["r²SCAN single point with independent-particle optics (13 atoms, 486 k-points, 84 empty bands, k·p interpolation between the k-points): 57 s on 16 vCPUs (Intel Xeon)."]}}